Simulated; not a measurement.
{"formula": "Y3Ni7Pd2", "space_group": "R-3m", "property": "magnetic ground state among collinear orders", "method": {"name": "r²SCAN", "program": "dft", "known_error": "On metals of V to Ni other than oxides and halides in our tests, it told rightly whether a magnet has a net moment or is an antiferromagnet in 82 of 96, made strong magnets' net moments 14% too large on average, and gave moments to 13 of 22 that have no magnetic order. Its competing phases and elements may have used any of our builds. Put on one zero, their energies agreed within 0.13 meV per atom in nine of ten, but about one magnetic run in fifty ended in another state."}, "notes": ["The moments are spins alone, and a site's is that within a sphere whose radius is about 0.4 of its atom's shortest bond.", "A label such as Y2 counts that element's sites, in the structure's order.", "Moments that are too large can reverse the polarisation's sign, as they do in iron.", "In our tests r²SCAN made most magnetic metals' net moments too large, a few by over half. A weak moment can be several times too large, and even a large one may not be real."], "caution": "Some of these results are doubtful; see the notes after them.", "values": {"magnetic_order": "ferromagnetic", "kind_of_order_is_decided_in_this_method": false, "net_moment_μB_per_formula_unit": 1.45, "magnetisation_T": 0.094, "site_moments_μB": {"Y2": -0.04, "Ni1": 0.32, "Ni2": 0.25, "Pd": 0.04}, "spin_polarisation_at_fermi_level_percent": -36, "list_of_orders": [{"order": "parallel spins", "energy_meV_per_magnetic_atom": 0}, {"order": "spins opposed in all of the Ni2–Ni2 pairs at 4.31 Å", "energy_meV_per_magnetic_atom": 3.3}, {"order": "no moments", "energy_meV_per_magnetic_atom": 4.7}]}, "structure": {"cell": {"a": 5, "c": 24.905}, "sites": [["Y", "3a", 0, 0, 0], ["Y", "6c", 0, 0, 0.1393], ["Ni", "3b", 0, 0, 0.5], ["Ni", "18h", 0.1658, 0.8342, 0.2467], ["Pd", "6c", 0, 0, 0.3331]], "relaxed_in": "r²SCAN", "starting_structure": "a calculated one from the Alexandria database"}, "ground_state": {"method": "r²SCAN", "program": "dft", "energy_above_hull_meV_per_atom": 57}, "notes_on_the_results": {"notes": ["By their coarse meshes of k-points, the list's energies can be several meV off.", "The polarisation is averaged over about 0.1 eV, and is negative since it favours the minority spin.", "The magnetic order is undecided, since the lowest states are too close to rank with confidence. One of them has opposed spins and no net moment, and the values are for another. DFT often gives a metal weak moments that the real one lacks, so this one's may not be real.", "This is the lowest state found from 18 collinear starts. The list's distances and energies, per Ni, are from rougher runs with fewer k-points, on the structure relaxed from parallel spins. With the full k-points, and relaxed only where that promised a gain, the best other state lies 3.0 meV per Ni higher."]}}